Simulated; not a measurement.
{"material": "amorphous SiO₂/largely crystalline HfO₂ with an oxide layer of Gd, at 10.9×10¹⁴ cations/cm²", "family": "thinner and thicker dipole layers between amorphous silica and largely crystalline hafnia", "design": {"dopant": "Gd", "codopant": null, "share": 50, "cations": 12}, "added_cations_1e14_per_cm2": {"Gd": 10.88}, "method": "Learned potentials made this structure. NEP89 quenched the two films, and PET-MAD relaxed them, and then, with every mass set to 25 u, melted the middle of the stack at 5000 K, held it at 3200 K for 4.5 ps, cooled it to 1400 K in 9 ps and then to 100 K, and relaxed it. r²SCAN in VASP at 420 eV (PAW, Γ point, dipole correction) then relaxed it for up to 12 steps, towards 0.12 eV/Å. Atoms tagged 0 stayed where the potentials put them, and those tagged 2 moved as one body. A threshold shift is the vacuum step of a blank, which is the same stack with a layer of HfO₂, less this stack's. The learned potential is poor for open 4f shells, so it melted Y in place of Gd, and only the DFT relaxation tells the two apart. There Gd is trivalent, with its 4f electrons held in the core, so their levels are left out of the gap. Our DFT code has no PAW file of Eu, Gd or Yb with 4f in the core, so VASP calculated these cells. The undoped ones are our DFT code's. The blank's layer has as many cations as this one. What HSE06 adds to the blank is taken from a blank with eight. No cell was tested for whether bonds still join the silica to the hafnia.", "check_against_measurements": "At this dose the method failed its check. With La, Al and Y, mean shifts from the blank were 0.37 V off, where predicting no shift gives 0.29, though the three came out in the measured order. From the stack with no layer, which wasn't the check's zero, they were 0.20 V off. The measured values were interpolated or scaled from other doses, and the other elements and quantities are unchecked at this one. Measured with Gd alone, in other stacks: about −0.35 V from a cap of unknown dose, though +0.11 V without the gate's silicon overlayer (Caraveo-Frescas et al., Applied Physics Letters, 2012).", "limits": "There is no silicon channel, gate metal or fixed charge, and the layer was put at the interface by hand. The potentials have no explicit long-range electrostatics. PET-MAD's energies favour large dipoles more than r²SCAN's do, so it probably exaggerates differences between layers. The slab's free faces can set its gap. The melt's height is fixed by an assumed volume for each oxide, which the added thickness mostly repeats.", "note": "This is one small glass. Its step scatters from glass to glass by 0.6 to 1.2 V, depending on the layer, so only the mean of many is a prediction. A state's shares are of its weight inside VASP's PAW spheres, and another division would give other shares.", "zero_of_the_shifts": "The blank only adds HfO₂ to HfO₂, which should shift nothing, yet its vacuum step lies 0.41 ± 0.05 V from that of the stack with no layer, for an unknown cause. So the zero of these shifts is unsure by about that much, and those from the blank were mostly more negative than the measured ones.", "threshold_shift_of_all_cells_V": {"mean": -0.701, "standard_error": 0.078, "cells": 128, "mean_from_the_stack_with_no_layer": -0.291}, "r2SCAN": {"vacuum_step_hafnia_less_silica_eV": -0.712, "slab_gap_eV": 4.209, "highest_filled_state_shares": {"O": 0.95, "Si": 0.0, "Hf": 0.05, "Gd": 0.0}, "lowest_empty_state_shares": {"O": 0.24, "Si": 0.03, "Hf": 0.09, "Gd": 0.65}, "threshold_shift_V": -0.641, "largest_force_left_eV_per_angstrom": 0.317, "dopants": {"Gd": {"effective_coordination_number": 5.57, "oxygen_bond_angstrom": 2.288, "share_of_its_oxygens_on_Si": 0.38, "share_of_its_oxygens_on_Hf": 0.52}}, "Si_O_Si_bridges": 42, "oxygens_on_one_Si": 13, "O_O_bonds": 0}, "structure_from_the_learned_potentials": {"cell_angstrom": [10.5, 10.5, 31.0], "elements": "O O O O Si Si O Si Si Si Si O O Si O O O O Si O O O Si O O O Si Si O Si Si Si Si O O O O Si O O O Si O Si O O O O Si O O O O O O Si Si O Si O O O O O Si O O O O Si O O Hf O O O O O O O O O O O O O O Hf O Hf O Hf O O Hf O O O O O Hf Hf O Hf O O O O O Hf O Hf Hf Hf O Hf O Hf O Hf O O O O O O Hf Hf Hf O Hf O O O Hf Hf Hf O O O O Hf Hf O O O O O O O O O Gd Gd Gd Gd Gd O O Gd O Gd O O O Gd Gd O Gd O O Gd Gd O", "tags": "111001101011111101001001001001000101011101111011100000110100111010100101112111121122211222112212121121212222222112221212121211122212112121121112111111111111111111111111111111", "positions_angstrom": [[3.521, 4.667, 13.623], [10.394, 1.761, 15.371], [1.346, 6.203, 13.352], [1.158, 9.436, 7.569], [10.282, 9.322, 8.376], [7.78, 6.447, 12.274], [5.795, 7.56, 19.36], [3.871, 9.848, 6.884], [2.01, 4.647, 13.085], [7.702, 5.45, 6.835], [3.755, 0.241, 9.76], [3.925, 7.105, 10.945], [0.835, 6.537, 10.787], [10.251, 3.172, 14.652], [6.298, 10.18, 13.634], [1.702, 4.256, 11.546], [6.388, 6.367, 6.636], [0.679, 0.669, 12.51], [8.786, 3.986, 9.228], [4.925, 8.612, 6.714], [10.31, 4.453, 9.548], [4.45, 1.598, 9.205], [5.206, 7.167, 7.396], [8.402, 10.239, 11.826], [5.641, 7.363, 8.962], [8.546, 9.056, 5.796], [3.815, 8.571, 11.704], [4.771, 2.083, 7.692], [7.656, 3.997, 6.1], [1.162, 5.044, 10.181], [1.164, 9.407, 5.958], [3.706, 4.853, 8.292], [9.131, 0.048, 6.198], [4.777, 4.987, 9.538], [3.899, 6.18, 7.356], [8.221, 3.553, 10.707], [9.299, 10.493, 7.828], [8.107, 3.367, 12.348], [3.217, 0.746, 19.864], [7.36, 4.714, 12.911], [9.624, 7.906, 7.915], [9.234, 8.961, 11.309], [2.31, 9.136, 11.905], [7.615, 0.411, 13.101], [4.558, 9.742, 10.799], [0.422, 7.996, 5.549], [2.402, 0.777, 10.456], [6.269, 6.221, 11.409], [5.216, 6.418, 10.192], [3.931, 3.467, 7.46], [6.352, 2.299, 7.56], [4.395, 0.877, 6.648], [0.125, 0.099, 5.492], [2.744, 9.601, 5.699], [8.558, 0.09, 14.406], [2.145, 0.321, 12.005], [9.46, 7.758, 6.279], [10.319, 8.404, 12.498], [7.792, 2.586, 6.906], [8.871, 6.288, 6.059], [8.229, 7.69, 11.193], [7.331, 1.976, 12.705], [9.387, 5.968, 12.532], [8.246, 1.367, 5.916], [1.877, 9.306, 16.683], [8.867, 2.793, 8.117], [3.294, 0.844, 12.999], [2.251, 5.004, 8.99], [7.91, 5.144, 8.44], [0.234, 6.827, 12.274], [3.472, 9.816, 8.471], [10.143, 9.317, 10.001], [9.595, 4.29, 18.124], [3.115, 6.186, 21.866], [1.432, 9.57, 25.505], [0.515, 4.597, 19.769], [3.164, 7.74, 19.721], [0.396, 2.542, 21.409], [5.656, 6.093, 21.495], [6.675, 6.071, 25.508], [0.557, 0.532, 19.576], [0.383, 2.774, 17.953], [1.747, 7.819, 23.688], [9.49, 9.574, 25.456], [9.486, 6.078, 25.463], [5.84, 0.999, 19.221], [0.23, 5.942, 17.598], [5.527, 0.822, 25.077], [4.277, 4.329, 23.495], [8.119, 6.075, 23.986], [8.059, 9.626, 17.601], [4.541, 7.799, 21.297], [4.277, 0.822, 23.49], [7.003, 4.324, 23.692], [7.126, 6.028, 20.0], [7.002, 0.823, 23.692], [4.814, 1.281, 16.038], [4.233, 6.082, 25.453], [8.345, 6.087, 21.8], [8.46, 7.72, 19.811], [5.531, 4.323, 25.08], [4.511, 0.875, 21.406], [7.001, 7.823, 23.695], [4.545, 4.277, 21.307], [1.75, 0.822, 23.688], [9.529, 0.823, 23.502], [9.489, 2.573, 25.457], [6.676, 9.573, 25.508], [1.748, 4.325, 23.683], [2.865, 9.571, 23.972], [4.234, 9.574, 25.445], [9.809, 0.81, 21.378], [1.863, 9.562, 20.156], [0.284, 0.821, 25.083], [9.528, 4.325, 23.503], [5.527, 7.822, 25.081], [0.456, 9.572, 21.646], [0.285, 4.322, 25.084], [8.004, 5.829, 17.817], [0.282, 7.82, 25.086], [8.881, 7.566, 15.754], [1.431, 6.068, 25.506], [8.41, 9.545, 21.8], [1.432, 2.575, 25.499], [2.206, 9.947, 15.249], [3.219, 2.599, 21.813], [7.23, 2.62, 19.923], [2.868, 6.073, 23.975], [8.117, 9.573, 23.984], [4.234, 2.574, 25.444], [9.836, 4.292, 21.481], [6.676, 2.573, 25.504], [5.982, 4.316, 19.698], [3.09, 9.499, 21.805], [8.119, 2.573, 23.983], [9.725, 7.86, 21.43], [2.866, 2.574, 23.97], [8.477, 0.889, 19.84], [8.367, 2.599, 21.796], [9.53, 7.82, 23.502], [8.528, 4.345, 19.927], [1.816, 6.129, 20.287], [4.281, 0.934, 17.94], [4.276, 7.821, 23.492], [5.776, 5.077, 15.39], [3.143, 4.592, 19.897], [7.206, 7.08, 13.696], [8.144, 2.747, 17.989], [2.171, 7.722, 16.62], [9.497, 3.211, 13.208], [1.276, 3.803, 14.302], [3.455, 2.652, 17.852], [9.597, 1.007, 17.791], [5.162, 6.188, 13.563], [4.238, 7.276, 17.586], [7.321, 9.067, 15.549], [1.866, 2.696, 19.628], [5.562, 9.585, 21.28], [5.713, 2.485, 21.396], [1.389, 5.818, 15.91], [0.306, 9.621, 16.949], [4.309, 10.2, 14.486], [9.674, 4.308, 15.7], [3.3, 5.368, 16.699], [0.418, 6.134, 21.744], [9.519, 7.782, 17.842], [7.159, 9.566, 19.75], [5.244, 8.494, 16.107], [7.887, 5.648, 15.532], [4.382, 8.236, 13.182], [0.619, 7.874, 19.736], [4.263, 3.614, 15.917], [0.204, 10.349, 14.346], [2.909, 9.823, 17.838]]}, "structure_after_r2SCAN": {"cell_angstrom": [10.5, 10.5, 31.0], "elements": "O O O O Si Si O Si Si Si Si O O Si O O O O Si O O O Si O O O Si Si O Si Si Si Si O O O O Si O O O Si O Si O O O O Si O O O O O O Si Si O Si O O O O O Si O O O O Si O O Hf O O O O O O O O O O O O O O Hf O Hf O Hf O O Hf O O O O O Hf Hf O Hf O O O O O Hf O Hf Hf Hf O Hf O Hf O Hf O O O O O O Hf Hf Hf O Hf O O O Hf Hf Hf O O O O Hf Hf O O O O O O O O O Gd Gd Gd Gd Gd O O Gd O Gd O O O Gd Gd O Gd O O Gd Gd O", "tags": "111001101011111101001001001001000101011101111011100000110100111010100101112111121122211222112212121121212222222112221212121211122212112121121112111111111111111111111111111111", "positions_angstrom": [[3.546, 4.774, 13.477], [10.387, 1.757, 15.214], [1.302, 6.208, 13.229], [1.158, 9.436, 7.569], [10.282, 9.322, 8.376], [7.652, 6.453, 12.205], [5.793, 7.755, 19.121], [3.871, 9.848, 6.884], [2.038, 4.67, 12.964], [7.702, 5.45, 6.835], [3.664, 0.3, 9.722], [3.755, 7.206, 10.779], [0.746, 6.541, 10.713], [10.285, 3.178, 14.509], [6.227, 10.159, 13.368], [1.69, 4.256, 11.456], [6.388, 6.367, 6.636], [0.494, 0.752, 12.376], [8.786, 3.986, 9.228], [4.925, 8.612, 6.714], [10.302, 4.439, 9.51], [4.45, 1.598, 9.205], [5.206, 7.167, 7.396], [8.348, 10.25, 11.698], [5.641, 7.363, 8.962], [8.546, 9.056, 5.796], [3.614, 8.64, 11.565], [4.771, 2.083, 7.692], [7.656, 3.997, 6.1], [1.134, 5.057, 10.128], [1.164, 9.407, 5.958], [3.706, 4.853, 8.292], [9.131, 0.048, 6.198], [4.749, 5.012, 9.553], [3.899, 6.18, 7.356], [8.185, 3.569, 10.662], [9.299, 10.493, 7.828], [8.05, 3.407, 12.28], [3.224, 0.914, 19.566], [7.31, 4.76, 12.807], [9.624, 7.906, 7.915], [9.156, 8.945, 11.223], [2.13, 9.27, 11.74], [7.531, 0.466, 12.926], [4.44, 9.844, 10.802], [0.422, 7.996, 5.549], [2.25, 0.862, 10.276], [6.102, 6.345, 11.457], [5.11, 6.473, 10.197], [3.931, 3.467, 7.46], [6.352, 2.299, 7.56], [4.395, 0.877, 6.648], [0.125, 0.099, 5.492], [2.744, 9.601, 5.699], [8.431, 0.232, 14.269], [1.954, 0.46, 11.832], [9.46, 7.758, 6.279], [10.228, 8.403, 12.429], [7.792, 2.586, 6.906], [8.871, 6.288, 6.059], [8.163, 7.666, 11.096], [7.23, 2.027, 12.564], [9.293, 6.0, 12.506], [8.246, 1.367, 5.916], [1.924, 9.386, 16.445], [8.867, 2.793, 8.117], [3.109, 1.073, 12.782], [2.251, 5.004, 8.99], [7.91, 5.144, 8.44], [0.144, 6.823, 12.197], [3.472, 9.816, 8.471], [10.135, 9.309, 9.984], [9.596, 4.464, 17.901], [3.096, 6.401, 21.555], [1.416, 9.805, 25.176], [0.529, 4.787, 19.532], [3.147, 7.964, 19.454], [0.366, 2.751, 21.129], [5.639, 6.312, 21.214], [6.658, 6.307, 25.178], [0.569, 0.742, 19.303], [0.373, 2.976, 17.693], [1.73, 8.055, 23.359], [9.473, 9.81, 25.126], [9.47, 6.314, 25.133], [5.843, 1.238, 18.969], [0.251, 6.079, 17.425], [5.511, 1.057, 24.747], [4.26, 4.564, 23.166], [8.102, 6.31, 23.656], [8.022, 9.745, 17.314], [4.524, 8.018, 21.012], [4.26, 1.057, 23.161], [6.986, 4.559, 23.363], [7.135, 6.242, 19.751], [6.985, 1.058, 23.362], [4.838, 1.316, 15.803], [4.216, 6.317, 25.124], [8.33, 6.307, 21.51], [8.463, 7.911, 19.551], [5.514, 4.559, 24.75], [4.514, 1.111, 21.107], [6.984, 8.059, 23.365], [4.541, 4.521, 20.988], [1.733, 1.057, 23.359], [9.512, 1.058, 23.172], [9.472, 2.808, 25.127], [6.659, 9.809, 25.178], [1.731, 4.561, 23.353], [2.848, 9.806, 23.642], [4.217, 9.81, 25.116], [9.803, 1.03, 21.074], [1.846, 9.77, 19.898], [0.268, 1.057, 24.754], [9.512, 4.561, 23.174], [5.51, 8.058, 24.751], [0.441, 9.793, 21.362], [0.268, 4.558, 24.754], [8.04, 6.046, 17.555], [0.266, 8.056, 24.757], [9.071, 7.736, 15.414], [1.414, 6.303, 25.177], [8.408, 9.777, 21.487], [1.415, 2.81, 25.17], [2.155, 9.88, 14.934], [3.214, 2.844, 21.467], [7.226, 2.842, 19.64], [2.851, 6.308, 23.645], [8.1, 9.809, 23.655], [4.218, 2.809, 25.115], [9.829, 4.503, 21.191], [6.659, 2.808, 25.174], [5.988, 4.551, 19.412], [3.068, 9.725, 21.512], [8.102, 2.808, 23.653], [9.727, 8.083, 21.14], [2.85, 2.81, 23.64], [8.479, 1.127, 19.542], [8.349, 2.824, 21.491], [9.513, 8.055, 23.172], [8.516, 4.561, 19.66], [1.789, 6.353, 20.001], [4.284, 1.104, 17.71], [4.26, 8.057, 23.163], [5.862, 5.088, 15.357], [3.18, 4.891, 19.538], [7.15, 7.163, 13.622], [8.127, 2.972, 17.712], [2.175, 7.796, 16.506], [9.437, 3.233, 13.126], [1.312, 3.776, 14.137], [3.485, 2.816, 17.564], [9.598, 1.184, 17.474], [5.01, 6.525, 13.838], [4.248, 7.214, 17.403], [7.28, 9.079, 15.305], [1.881, 2.9, 19.355], [5.519, 9.81, 21.001], [5.696, 2.725, 21.091], [1.344, 5.916, 15.679], [0.377, 9.766, 16.769], [4.209, 10.392, 14.178], [9.758, 4.371, 15.529], [3.328, 5.471, 16.309], [0.393, 6.363, 21.449], [9.568, 7.96, 17.589], [7.153, 9.772, 19.486], [5.231, 8.164, 15.674], [7.968, 5.727, 15.311], [4.128, 8.366, 13.058], [0.62, 8.095, 19.478], [4.28, 3.642, 15.575], [0.065, 10.232, 14.175], [3.013, 9.995, 17.484]]}, "run_times": ["melt and quench of 2 cells with the learned potential PET-MAD, 64 runs (174 atoms): 2,160 to 6,438 s each on 4 vCPUs (AMD EPYC, Intel Xeon).", "r²SCAN relaxation in VASP, 128 runs (174 atoms): 1,332 to 7,507 s each on 16 vCPUs (AMD EPYC, Intel Xeon).", "HSE06 single point in VASP, 4 runs (174 atoms): 1,498 to 1,744 s each on 16 vCPUs (AMD EPYC)."]}